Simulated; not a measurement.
{"formula": "Sr2CeThP4", "space_group": "P2/m", "property": "Bader charges", "method": {"name": "r²SCAN+rVV10, with Bader's analysis of the density", "program": "our DFT code", "known_error": "In our tests on over 100 crystals, our DFT code's and VASP's mean charges of an element differed by 0.01 e in the median, and by about 0.3 e at most, in perchlorates, where our DFT code's match a calculation with all the electrons."}, "notes": ["Sites are numbered by element in the order of the structure's list, and are given only where an element's atoms differ by 0.05 e or more.", "A Bader charge is not an oxidation state: in a salt it's usually smaller, and in an alloy it also counts how the atoms share the space.", "Our own script averages the atoms' charges, and gives any maximum of the density on a bond between two like atoms of a non-metal or metalloid to those atoms.", "The values leave out spin–orbit coupling.", "The remaining notes are on the crystal's structure and ground state.", "r²SCAN leaves the 4f electron of trivalent Ce at the Fermi level, which can make an insulator a metal. A partly filled 4f shell has several states in r²SCAN, and a calculation can end in one that is up to 0.1 eV per atom above the lowest."], "caution": "The crystal's structure or ground state is in some doubt; see the notes after the results.", "values": {"mean_charges_e": {"Sr": 1.44, "Ce": 1.74, "Th": 2.09, "P": -1.68}, "charges_of_unlike_sites_e": {"P1": -1.65, "P2": -1.71}, "mean_basin_volumes_Å3": {"Sr": 19.4, "Ce": 20.1, "Th": 22.4, "P": 33.6}}, "structure": {"cell": {"a": 7.326, "b": 4.232, "c": 7.382, "beta": 109.34}, "sites": [["Sr", "1a", 0, 0, 0], ["Sr", "1e", 0.5, 0.5, 0], ["Ce", "1f", 0, 0.5, 0.5], ["Th", "1g", 0.5, 0, 0.5], ["P", "2m", 0.2366, 0, 0.7203], ["P", "2n", 0.2555, 0.5, 0.2762]], "relaxed_in": "r²SCAN+rVV10", "starting_structure": "a calculated one from the Alexandria database"}, "ground_state": {"method": "r²SCAN+rVV10", "program": "our DFT code", "energy_above_hull_meV_per_atom": 2, "magnetic_order": "none"}, "notes_on_the_results": {"notes": ["The remaining notes are on the crystal's structure and ground state.", "At its size, the gap in r²SCAN+rVV10 is typically 20 to 40% too narrow, by our tests, and can be under half the real one.", "Its Ce comes out tetravalent, with no moment, which is doubtful in a compound without N, O, F or Cl: in our tests Ce was trivalent in all 30 such compounds that had a gap and a measured structure, though most of their formulas ask for that. So the real crystal, if it exists, may have moments on Ce, and then a narrower gap or none, whatever the method's usual error."]}, "run_times": {"this_property": ["Our DFT code, r²SCAN+rVV10 single point with Bader charges (8 atoms, 200 k-points): 76 s on 4 vCPUs (Intel Xeon)."]}}